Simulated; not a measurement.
{"title": "Diffusion of Nb through HfN, by Hf vacancies", "series": ["Guests in HfN, on the Hf site", "Nb in conducting nitrides, on a metal's site"], "method": "Plane-wave PAW DFT in our DFT code, in a neutral periodic cell of the ideal crystal, of fixed size, at 0 K, with no zero-point energy or spin–orbit coupling. The learned potential PET-OMat-S 1.0 proposed starting structures, and gives none of the values. r²SCAN relaxed them with quicker settings: a 2×2×2 k-mesh, a smearing of 0.2 eV, coarser grids, larger cores for a host's late metals, and plane waves that fade out around 390 eV. r²SCAN's energies are single points at those structures, on a 6×6×6 mesh (interpolated from a coarser one) with that cutoff at 510 eV and a search for lower electronic and magnetic states, and are extrapolated from a smearing of 0.1 eV to none. PBEsol, RPBE and optB86b-vdW gave single points on the coarse mesh, with spin only where r²SCAN has moments and with those structures stretched to each one's own lattice, and take r²SCAN's correction for the mesh.", "search": "The potential found 3 forms and tried 29 paths between them. r²SCAN then made 4 relaxations, screened the saddles that could matter by single points, and made 2 climbing-image elastic bands, from bent starts. No saddle's vibrations were calculated. The search allows one vacancy, within 5.8 Å of the guest, and at most one host atom on a wrong site, so it leaves out clusters of vacancies. This is diffusion through the perfect lattice, while in a real film grain boundaries are often much faster.", "definitions": "The migration barrier is the highest saddle of the lowest path found on which the guest can travel without end, over the defect's lowest form. The pair has to travel as a whole, so the vacancy must also get round the guest, or leave it and come back. A binding energy is positive where the two attract. The activation energies are the highest saddle over the lone guest on its site, with and without the cost of making the vacancy, and hold at low temperature while few guests are paired. But where a vacancy costs less than the binding energy, most guests on these sites are paired in equilibrium, so the one with equilibrium vacancies counts from the pair, and equals the migration barrier. Clusters aren't allowed for. A guest that prefers another sort of site has to pay that difference too. A removed host atom goes to a reservoir at either of two limits. Each is where the host meets that pure element (hexagonal close-packed Hf; N₂ gas) or, if that comes first, where the other element's vacancies cost nothing. Each method has its own limits, which are named as in r²SCAN. These are outer bounds, which ignore antisites, the host's other compounds and any that the guest would form. A relaxation volume is by how much the defect would swell a free crystal, and directions are on the conventional cell's three axes.", "known_errors": "Against measurements, the main method's activation energies with equilibrium vacancies, taken at a pure element's chemical potential or midway between the two and not at these records' narrower limits, were 51% off on average (2.25 eV, and at worst 101% too high, for Mo in MoSi₂) for 10 cases in TiC, ZrC, NbC, NiAl, MoSi₂, TiSi₂, CoSi₂ and TiN, and 9 were too high. That misses our mark for the values. The other functionals erred alike. The cell's size and the search's limits explain a part. The rest, which wasn't tested, is probably that real samples are off stoichiometry, and diffuse by clusters of defects or along boundaries. So diffusion in a real film may be many decades faster. The barrier wasn't checked apart from the other terms. In tests, a final mesh 1.6 times as dense moved 9 barriers by 0.01 eV on average (0.4% of their size, and 0.03 eV at most), and 21 vacancies' formation energies by 0.03 eV on average (1.4% of their size, and 0.13 eV at most). Cells of twice the size moved 14 barriers by 0.09 eV on average (3.0% of their size, and 0.39 eV at most), and 12 vacancies' formation energies by 0.07 eV on average (2.3% of their size, and 0.29 eV at most). VASP in our DFT code's place moved 7 barriers by 0.01 eV on average (0.3% of their size, and 0.02 eV at most), and 4 vacancies' formation energies by 0.01 eV on average (0.3% of their size, and 0.02 eV at most). The search can miss a lower path or form. Of 53 routes that a test searched again, twice as hard and with other potentials, 4 ended with a saddle or a resting form over 0.1 eV lower, and 2 with one that much higher, by up to 23% of the barrier. Binding energies are less sure in proportion. The denser mesh moved 7 of them by 0.03 eV on average (9% of their size, and 0.06 eV at most), and the larger cells moved 10 by 0.04 eV (10%, and 0.14 eV at most).", "host": {"name": "HfN", "structure": "rock salt", "space_group": "Fm-3m (225)", "r²SCAN lattice constants, Å": [4.526, 4.526, 4.526], "r²SCAN bulk modulus, GPa": 282, "supercell": "128 sites, at least 12.8 Å from their images", "formation energy, eV per atom": {"r²SCAN": -1.88, "PBEsol": -1.88, "RPBE": -1.46, "optB86b-vdW": -1.88}, "r²SCAN mean Bader charges, e": {"Hf": 2.02, "N": -2.02}, "r²SCAN chemical potentials, in eV from the pure elements'": {"Hf-rich (where N vacancies cost nothing)": {"Hf": -0.43, "N": -3.33}, "N-rich (where Hf vacancies cost nothing)": {"Hf": -1.31, "N": -2.44}}}, "values": {"migration barrier, eV": {"r²SCAN": 4.56, "PBEsol": 4.76, "RPBE": 4.3, "optB86b-vdW": 4.61}, "vacancy's formation energy, eV": {"against pure Hf": {"r²SCAN": 1.31, "PBEsol": 2.24, "RPBE": 1.14, "optB86b-vdW": 1.97}, "Hf-rich (where N vacancies cost nothing)": {"r²SCAN": 0.89, "PBEsol": 1.9, "RPBE": 0.77, "optB86b-vdW": 1.66}, "N-rich (where Hf vacancies cost nothing)": {"r²SCAN": 0.0, "PBEsol": 0.0, "RPBE": 0.0, "optB86b-vdW": 0.0}}, "activation energy with equilibrium vacancies, eV": {"Hf-rich (where N vacancies cost nothing)": {"r²SCAN": 5.42, "PBEsol": 6.61, "RPBE": 5.02, "optB86b-vdW": 6.22}, "N-rich (where Hf vacancies cost nothing)": {"r²SCAN": 4.56, "PBEsol": 4.76, "RPBE": 4.3, "optB86b-vdW": 4.61}}, "binding energy of the lowest pair, eV": {"r²SCAN": 0.03, "PBEsol": 0.05, "RPBE": 0.04, "optB86b-vdW": 0.04}, "activation energy at a fixed concentration of vacancies, eV": {"r²SCAN": 4.53, "PBEsol": 4.71, "RPBE": 4.26, "optB86b-vdW": 4.56}, "r²SCAN binding energy of a pair 5.54 Å apart, eV": -0.06, "the path's highest hop that moves the guest": {"in which": "the guest moves 3.13 Å", "its top over the lowest pair, eV": {"r²SCAN": 4.56, "PBEsol": 4.76, "RPBE": 4.3, "optB86b-vdW": 4.61}}, "directions": "That barrier is for travel in all three dimensions.", "agreement": "r²SCAN, PBEsol, RPBE and optB86b-vdW put the migration barrier from 4.30 to 4.76 eV, a spread of 10% of r²SCAN's value."}, "rates": {"about": "Each is log₁₀ of a rate in s⁻¹, as ν exp(−E/kT) with that functional's energy. ν is 4.9 THz, the frequency in a sine-shaped well of the limiting hop's r²SCAN height, length and mass. That leaves out the entropy and the number of equivalent hops, which can add two or more decades, and an error of 0.1 eV is 0.75 decades at 400 °C.", "one pair's passages over the highest saddle": {"100 °C": {"r²SCAN": -48.8, "PBEsol": -51.6, "RPBE": -45.4, "optB86b-vdW": -49.5}, "400 °C": {"r²SCAN": -21.4, "PBEsol": -22.9, "RPBE": -19.5, "optB86b-vdW": -21.8}, "800 °C": {"r²SCAN": -8.7, "PBEsol": -9.7, "RPBE": -7.5, "optB86b-vdW": -8.9}}}, "the lowest form, in r²SCAN": {"form": "The guest is on a site of Hf, 0.1 Å from its centre. Empty site: Hf (4.6 Å from the guest).", "guest's nearest atoms' distances, Å": {"N": [2.27, 2.3, 2.3, 2.31, 2.31, 2.31]}, "guest's Bader charge, e": 1.45, "guest's Bader volume, Å³": 12.7, "guest's moment, μB": 0.0, "relaxation volume, Å³": -4.2, "atoms around the guest (x y z from it, Å)": "N -2.27 0.01 0.01; N 0.13 0.01 -2.30; N 0.13 -2.30 0.01; N 2.31 0.01 0.01; N 0.13 2.31 0.01; N 0.13 0.01 2.31; Hf -2.12 0.01 -2.22; Hf -2.12 -2.22 0.01; Hf -2.13 2.24 0.01; Hf -2.13 0.01 2.24; Hf 0.10 -2.23 -2.23; Hf 0.10 2.25 -2.23; Hf 0.10 -2.23 2.25; Hf 0.10 2.24 2.24; Hf 2.40 0.01 -2.18; Hf 2.41 -2.18 0.01; Hf 2.41 2.20 0.01; Hf 2.41 0.01 2.20"}, "the highest saddle, in r²SCAN": {"on a hop in which": "the guest moves 3.13 Å", "guest's nearest atoms' distances, Å": {"N": [1.98, 1.98, 2.44, 2.45]}, "guest's Bader charge, e": 1.49, "guest's Bader volume, Å³": 14.3, "guest's moment, μB": 0.0, "relaxation volume, Å³": 2.8, "atoms around the guest (x y z from it, Å)": "N 0.25 -1.38 1.40; N 0.25 1.40 -1.38; N -1.91 -1.08 -1.08; N -1.91 1.09 1.09; Hf -2.08 -1.19 1.20; Hf -2.08 1.20 -1.19; Hf 2.49 1.13 -1.11; Hf 2.49 -1.11 1.13; N 2.50 -1.13 -1.13; N 2.50 1.14 1.14"}, "path": {"about": "Energies here are r²SCAN's with the quicker settings, over form A, which is the lowest with the final ones. These hops can be repeated without end, and each round advances the guest by 1.6 Å along [1 0 1] on average.", "forms": {"A": {"energy, eV": 0.0, "form": "The guest is on a site of Hf, 0.1 Å from its centre. Empty site: Hf (4.6 Å from the guest)."}, "B": {"energy, eV": 0.13, "form": "The guest is on a site of Hf, 0.03 Å from its centre. Empty site: Hf (3.2 Å from the guest)."}}, "hops": [{"from": "B", "to": "B", "in which": "the guest moves 3.13 Å", "top, eV": 4.6}, {"from": "B", "to": "B", "in which": "an atom of Hf moves 2.99 Å", "top, eV": 4.3}]}, "run_times": ["r²SCAN relaxation of the perfect supercell, in our DFT code (128 atoms): 129 s on 16 vCPUs (AMD EPYC).", "r²SCAN single points at the full cutoff, on the fine mesh with a search for lower electronic states, and on the coarse mesh, in our DFT code, 6 runs (127 to 128 atoms): 43 to 80 s each on one H100.", "single points in PBEsol, RPBE, optB86b-vdW, in our DFT code, 2 runs (127 to 128 atoms): 206 to 272 s each on 8 vCPUs (AMD EPYC).", "relaxations of a reference crystal or molecule in each functional, in our DFT code, 8 runs (1 to 2 atoms): 7 to 22 s each on 8 vCPUs (AMD EPYC).", "a search for forms and paths with the learned potential PET-OMat-S 1.0, which only proposes structures (127 atoms): 340 s on 8 vCPUs (AMD EPYC).", "a stretch of the search for the lowest path, which is many r²SCAN relaxations and elastic bands, in our DFT code (127 atoms): 192 s on one H100.", "single points in PBEsol, RPBE, optB86b-vdW, in our DFT code, 2 runs (127 to 128 atoms): 13 to 33 s each on one H100.", "a search for single sites' forms with the learned potential PET-OMat-S 1.0, which only proposes structures, 2 runs (127 to 128 atoms): 46 to 274 s each on 4 vCPUs (Intel Xeon).", "r²SCAN relaxations of one site, in our DFT code, 2 runs (127 to 128 atoms): 121 to 518 s each on 8 vCPUs (AMD EPYC, AMD EPYC 9755).", "r²SCAN single points at the full cutoff, on the fine mesh with a search for lower electronic states, and on the coarse mesh, in our DFT code (127 atoms): 830 s on 32 vCPUs (Intel Xeon)."]}